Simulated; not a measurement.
{"formula": "Ca2BiH", "space_group": "P4/nmm", "property": "Bader charges", "method": {"name": "r²SCAN, with Bader's analysis of the density", "program": "our DFT code", "known_error": "In our tests on over 100 crystals, our DFT code's and VASP's mean charges of an element differed by 0.01 e in the median, and by about 0.3 e at most, in perchlorates, where our DFT code's match a calculation with all the electrons."}, "notes": ["Sites are numbered by element in the order of the structure's list, and are given only where an element's atoms differ by 0.05 e or more.", "A Bader charge is not an oxidation state: in a salt it's usually smaller, and in an alloy it also counts how the atoms share the space.", "Our own script averages the atoms' charges, and gives any maximum of the density on a bond between two like atoms of a non-metal or metalloid to those atoms.", "The values leave out spin–orbit coupling.", "The remaining notes are on the crystal's structure and ground state.", "Without spin–orbit coupling, the gap in r²SCAN of a compound of Pb, Bi or Po can be far wider than the real one, as it is in PbTe and Bi₂Te₃.", "With spin–orbit coupling a gap in r²SCAN is usually too narrow, so it needn't be nearer the real one than the gap without."], "structure": {"origin_choice": 2, "cell": {"a": 4.656, "c": 8.762}, "sites": [["Ca", "2a", 0.75, 0.25, 0], ["Ca", "2c", 0.25, 0.25, 0.3477], ["Bi", "2c", 0.25, 0.25, 0.7204], ["H", "2c", 0.25, 0.25, 0.0848]], "relaxed_in": "r²SCAN", "starting_structure": "a calculated one, made by putting other elements into a structure from the Materials Project or the Crystallography Open Database and relaxing it with the learned potential PET-OMat"}, "values": {"mean_charges_e": {"Ca": 1.39, "Bi": -1.98, "H": -0.81}, "charges_of_unlike_sites_e": {"Ca1": 1.37, "Ca2": 1.42}, "mean_basin_volumes_Å3": {"Ca": 15.0, "Bi": 53.8, "H": 11.1}}, "ground_state": {"method": "r²SCAN", "program": "our DFT code", "energy_above_hull_meV_per_atom": 0, "magnetic_order": "none"}, "run_times": {"this_property": ["Our DFT code, r²SCAN single point with Bader charges (8 atoms, 192 k-points): 8 s on 4 vCPUs (AMD EPYC)."]}}